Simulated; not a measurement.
{"formula": "C6H11Cd2Cl5N2O3", "space_group": "P-1", "property": "electric field gradients and quadrupole couplings", "method": {"name": "r²SCAN+rVV10", "program": "dft", "known_error": "In our tests on 74 crystals, 83 quadrupole couplings of various elements lay typically 10% from the measured ones, and within 25% four times in five, though small ones can be far off."}, "notes": ["The gradients are for atoms at rest. Vzz is the tensor's principal value of largest size. A coupling is the size of eQVzz/h, for the isotope's tabulated quadrupole moment Q (Stone, IAEA, INDC(NDS)-0833, 2021). A site's number counts its element's sites in the structure's order.", "Our tests had no ²H, and no ¹⁴N in a molecule. Where water or a CH₃, NH₃ or NH₄ group turns, a measured coupling is an average, and can be far smaller.", "The remaining notes are on the crystal's structure and ground state.", "The gap in r²SCAN+rVV10 is typically 20 to 30% too narrow, by our tests."], "caution": "Some of these results are doubtful; see the notes after them.", "structure": {"cell": {"a": 7.478, "b": 10.089, "c": 10.269, "alpha": 73.44, "beta": 81.41, "gamma": 84.9}, "sites": [["N", "2i", 0.1843, 0.1914, 0.4764], ["N", "2i", 0.2366, -0.0084, 0.4371], ["H", "2i", -0.0118, 0.1005, 0.0844], ["H", "2i", 0.0348, 0.3546, 0.5345], ["H", "2i", 0.106, 0.3867, 0.3563], ["H", "2i", 0.1603, 0.1666, 0.2775], ["H", "2i", 0.2354, 0.132, 0.6866], ["H", "2i", 0.2154, 0.7886, 0.4323], ["H", "2i", 0.1855, 0.0562, 0.0314], ["H", "2i", 0.1936, 0.9179, 0.2751], ["H", "2i", 0.3033, 0.8748, 0.6364], ["H", "2i", 0.3781, 0.5703, 0.5118], ["H", "2i", 0.4096, 0.8711, 0.3314], ["Cd", "2i", 0.1517, 0.3511, 0.955], ["Cd", "2i", 0.3489, 0.6714, 0.0328], ["C", "2i", 0.1459, 0.3384, 0.458], ["C", "2i", 0.1893, 0.1237, 0.3814], ["C", "2i", 0.2305, 0.0999, 0.5958], ["C", "2i", 0.264, 0.974, 0.571], ["C", "2i", 0.2657, 0.8853, 0.3641], ["C", "2i", 0.3103, 0.4073, 0.4731], ["O", "2i", 0.1158, 0.1188, 0.0804], ["O", "2i", 0.2672, 0.5263, 0.4983], ["O", "2i", 0.4634, 0.3537, 0.4635], ["Cl", "2i", 0.0626, 0.6763, 0.2081], ["Cl", "2i", 0.1333, 0.6245, 0.8583], ["Cl", "2i", 0.3106, 0.9265, 0.9096], ["Cl", "2i", 0.3618, 0.3866, 0.1282], ["Cl", "2i", 0.4359, 0.316, 0.7975]], "relaxed_in": "r²SCAN+rVV10", "starting_structure": "a measured one from the Crystallography Open Database"}, "values": {"sites": {"N1": {"Vzz_1e21_V_per_m2": -4.64, "asymmetry": 0.1, "isotope": "14N", "quadrupole_coupling_size_MHz": 2.3, "highest_NQR_line_MHz": 1.78}, "N2": {"Vzz_1e21_V_per_m2": -3.81, "asymmetry": 0.09, "isotope": "14N", "quadrupole_coupling_size_MHz": 1.88, "highest_NQR_line_MHz": 1.46}, "H1": {"Vzz_1e21_V_per_m2": 3.57, "asymmetry": 0.11, "isotope": "2H", "quadrupole_coupling_size_MHz": 0.247, "highest_NQR_line_MHz": 0.192}, "H2": {"Vzz_1e21_V_per_m2": 2.59, "asymmetry": 0.1, "isotope": "2H", "quadrupole_coupling_size_MHz": 0.179, "highest_NQR_line_MHz": 0.139}, "H3": {"Vzz_1e21_V_per_m2": 2.6, "asymmetry": 0.09, "isotope": "2H", "quadrupole_coupling_size_MHz": 0.179, "highest_NQR_line_MHz": 0.139}, "H4": {"Vzz_1e21_V_per_m2": 2.74, "asymmetry": 0.1, "isotope": "2H", "quadrupole_coupling_size_MHz": 0.19, "highest_NQR_line_MHz": 0.147}, "H5": {"Vzz_1e21_V_per_m2": 2.85, "asymmetry": 0.09, "isotope": "2H", "quadrupole_coupling_size_MHz": 0.197, "highest_NQR_line_MHz": 0.152}, "H6": {"Vzz_1e21_V_per_m2": 2.81, "asymmetry": 0.08, "isotope": "2H", "quadrupole_coupling_size_MHz": 0.194, "highest_NQR_line_MHz": 0.149}, "H7": {"Vzz_1e21_V_per_m2": 3.41, "asymmetry": 0.11, "isotope": "2H", "quadrupole_coupling_size_MHz": 0.235, "highest_NQR_line_MHz": 0.183}, "H8": {"Vzz_1e21_V_per_m2": 2.74, "asymmetry": 0.09, "isotope": "2H", "quadrupole_coupling_size_MHz": 0.189, "highest_NQR_line_MHz": 0.146}, "H9": {"Vzz_1e21_V_per_m2": 2.87, "asymmetry": 0.09, "isotope": "2H", "quadrupole_coupling_size_MHz": 0.199, "highest_NQR_line_MHz": 0.153}, "H10": {"Vzz_1e21_V_per_m2": 2.12, "asymmetry": 0.2, "isotope": "2H", "quadrupole_coupling_size_MHz": 0.146, "highest_NQR_line_MHz": 0.117}, "H11": {"Vzz_1e21_V_per_m2": 2.72, "asymmetry": 0.08, "isotope": "2H", "quadrupole_coupling_size_MHz": 0.188, "highest_NQR_line_MHz": 0.145}, "Cd1": {"Vzz_1e21_V_per_m2": 1.92, "asymmetry": 0.75}, "Cd2": {"Vzz_1e21_V_per_m2": -2.07, "asymmetry": 0.97}, "C1": {"Vzz_1e21_V_per_m2": 3.81, "asymmetry": 0.41}, "C2": {"Vzz_1e21_V_per_m2": -2.18, "asymmetry": 0.12}, "C3": {"Vzz_1e21_V_per_m2": -2.78, "asymmetry": 0.34}, "C4": {"Vzz_1e21_V_per_m2": -2.63, "asymmetry": 0.42}, "C5": {"Vzz_1e21_V_per_m2": 4.33, "asymmetry": 0.11}, "C6": {"Vzz_1e21_V_per_m2": 3.75, "asymmetry": 0.68}, "O1": {"Vzz_1e21_V_per_m2": -12.7, "asymmetry": 0.83, "isotope": "17O", "quadrupole_coupling_size_MHz": 7.86, "highest_NQR_line_MHz": 2.14}, "O2": {"Vzz_1e21_V_per_m2": 12.4, "asymmetry": 0.15, "isotope": "17O", "quadrupole_coupling_size_MHz": 7.68, "highest_NQR_line_MHz": 2.29}, "O3": {"Vzz_1e21_V_per_m2": -12.5, "asymmetry": 0.35, "isotope": "17O", "quadrupole_coupling_size_MHz": 7.76, "highest_NQR_line_MHz": 2.28}, "Cl1": {"Vzz_1e21_V_per_m2": -7.7, "asymmetry": 0.09, "Vzz_axis": "at 77° to the line to its nearest atom, an H", "isotope": "35Cl", "quadrupole_coupling_size_MHz": 15.2, "highest_NQR_line_MHz": 7.61}, "Cl2": {"Vzz_1e21_V_per_m2": -0.7, "asymmetry": 0.88, "Vzz_axis": "at 79° to its shortest bond (to Cd)", "isotope": "35Cl", "quadrupole_coupling_size_MHz": 1.37, "highest_NQR_line_MHz": 0.771}, "Cl3": {"Vzz_1e21_V_per_m2": 7.36, "asymmetry": 0.32, "Vzz_axis": "at 55° to the line to its nearest atom, an H", "isotope": "35Cl", "quadrupole_coupling_size_MHz": 14.5, "highest_NQR_line_MHz": 7.39}, "Cl4": {"Vzz_1e21_V_per_m2": -2.78, "asymmetry": 0.38, "Vzz_axis": "at 64° to its shortest bond (to Cd)", "isotope": "35Cl", "quadrupole_coupling_size_MHz": 5.49, "highest_NQR_line_MHz": 2.81}, "Cl5": {"Vzz_1e21_V_per_m2": -8.72, "asymmetry": 0.28, "Vzz_axis": "at 88° to its shortest bond (to Cd)", "isotope": "35Cl", "quadrupole_coupling_size_MHz": 17.2, "highest_NQR_line_MHz": 8.72}}}, "ground_state": {"method": "r²SCAN+rVV10", "program": "dft", "energy_above_hull_meV_per_atom": 146, "magnetic_order": "none"}, "notes_on_the_results": {"notes": ["By Löwdin's projections, Cl1's p orbital along the axis of Vzz holds 1.97 electrons, and the two across it 1.87 each on average; Cl3's p orbital along the axis of Vzz holds 1.83 electrons, and the two across it 1.92 each on average; Cl5's p orbital along the axis of Vzz holds 1.98 electrons, and the two across it 1.86 each on average. These counts move charge from anions to cations, so they compare only between sites with like neighbours, and to about 0.03 electron. In our tests an imbalance of under 0.2 electron followed the gradient poorly.", "Where the asymmetry is near 1, Vzz's sign and axis say little.", "The remaining notes are on the crystal's structure and ground state.", "Its volume ends 5% smaller than in the measured structure from which it began. The calculation leaves out thermal and zero-point expansion."]}, "run_times": {"this_property": ["r²SCAN+rVV10 single point with electric field gradients (58 atoms, 60 k-points): 30 s on 16 vCPUs (AMD EPYC).", "r²SCAN+rVV10 single point (58 atoms, 60 k-points): 55 s on 16 vCPUs (AMD EPYC).", "Together these used 23 vCPU-minutes."]}}